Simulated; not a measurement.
{"formula": "SrLa2Co", "space_group": "R3m", "property": "electric field gradients and quadrupole couplings", "method": {"name": "r²SCAN", "program": "dft", "known_error": "These runs use the DFT code's usual PAW data, as the ground state did."}, "notes": ["The gradients are for atoms at rest. Vzz is the tensor's principal value of largest size. A coupling is the size of eQVzz/h, for the isotope's tabulated quadrupole moment Q (Stone, IAEA, INDC(NDS)-0833, 2021). A site's number counts its element's sites in the structure's order.", "The gradients are those of the magnetic state, whose order, uneven filling of the orbitals or slight distortion can give a site a gradient or an asymmetry that the structure's symmetry forbids. Where it makes a site's atoms differ, the largest is given. An NQR line leaves out the hyperfine field of that order, which would split it.", "The remaining notes are on the crystal's structure and ground state.", "r²SCAN can give a metal moments that are too large, or that the real one lacks, and can choose the wrong order."], "caution": "Some of these results are doubtful; see the notes after them.", "values": {"sites": {"Sr": {"Vzz_1e21_V_per_m2": 1.04, "asymmetry": 0.0, "isotope": "87Sr", "quadrupole_coupling_size_MHz": 7.7, "highest_NQR_line_MHz": 1.28}, "La1": {"Vzz_1e21_V_per_m2": 3.74, "asymmetry": 0.0, "isotope": "139La", "quadrupole_coupling_size_MHz": 18.6, "highest_NQR_line_MHz": 3.99}, "La2": {"Vzz_1e21_V_per_m2": 3.36, "asymmetry": 0.0, "isotope": "139La", "quadrupole_coupling_size_MHz": 16.7, "highest_NQR_line_MHz": 3.59}, "Co": {"Vzz_1e21_V_per_m2": -0.99, "asymmetry": 0.0, "Vzz_axis": "along c", "isotope": "59Co", "quadrupole_coupling_size_MHz": 10.0, "highest_NQR_line_MHz": 2.15}}}, "structure": {"cell": {"a": 4.119, "c": 30.017}, "sites": [["Sr", "3a", 0, 0, 0], ["La", "3a", 0, 0, 0.2166], ["La", "3a", 0, 0, 0.4543], ["Co", "3a", 0, 0, 0.8362]], "relaxed_in": "r²SCAN", "starting_structure": "a calculated one from the Alexandria database"}, "ground_state": {"method": "r²SCAN", "program": "dft", "energy_above_hull_meV_per_atom": null, "magnetic_order": "ferromagnetic", "kind_of_order_is_decided_in_this_method": false}, "notes_on_the_results": {"notes": ["At Sr, La1 and La2, a coarser mesh of k-points may change the gradient by up to a quarter, or by 0.04 × 10²¹ V/m² where it is small.", "The remaining notes are on the crystal's structure and ground state.", "The magnetic order is undecided, since a rougher run with opposed spins, which are slight within the atomic spheres, ended near or below parallel spins and wasn't followed up.", "We don't give the energy above the hull, which is in doubt."]}, "run_times": {"this_property": ["r²SCAN single point with electric field gradients (4 atoms, 7,744 k-points, spin-polarised): 4.2 min on 16 vCPUs (Intel Xeon).", "r²SCAN single point with electric field gradients on a coarser k-mesh as a check (4 atoms, 3,267 k-points, spin-polarised): 15 min on 4 vCPUs (Intel Xeon).", "Together these used 2.1 vCPU-hours."]}}